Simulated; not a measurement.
{"formula": "FeAlO3", "space_group": "Pna2_1", "property": "infrared spectrum", "method": {"name": "r²SCAN+U (U = 2.5 eV on Fe), from the harmonic vibrations at Γ and the Born charges, with those charges from Berry phases, and with the electronic permittivity in HSE06", "program": "dft", "known_error": "In our tests of r²SCAN on 200 measured infrared and Raman lines of 41 crystals, half of the frequencies were within 1.6% and nine in ten within 7%, soft ones worst, but no intensity was compared with a measurement; none of those tests was on a magnet."}, "notes": ["In our tests HSE06's electronic permittivity was 5% below the measured one in MnO, and 7 to 25% below PBEsol+U's in four oxides.", "By symmetry, the optical modes are 30A2, seen in Raman spectra alone; and 29A1 + 29B1 + 29B2, seen in both Raman and infrared spectra.", "Only a few kinds of bond are examined in naming a mode's motion, so it may also stretch others.", "The lines are at their harmonic, transverse frequencies. Stability away from Γ wasn't calculated. Intensities are areas, averaged over directions and for a mole of the formula as it's written. A relative one has the largest as 100, and is null where symmetry forbids the line. Brackets give the direction of the field that is absorbed. Only the main shares of the kinetic energy are given.", "The remaining notes are on the crystal's structure and ground state.", "In our tests on oxides, the gap in r²SCAN with a U missed measured ones by 0.5 eV on average, and was about as often too wide as too narrow.", "r²SCAN+U can choose the wrong magnetic order, or give one to a crystal that really has none."], "caution": "Some of these results are doubtful; see the notes after them.", "values": {"infrared_active_lines": 87, "strongest_line_cm-1": 554, "its_intensity_km_per_mol": 419, "total_intensity_km_per_mol": 4512, "highest_polar_longitudinal_frequency_cm-1": 859, "lines": [{"frequency_cm-1": 108, "symmetry": "A1 (∥ c)", "relative_intensity": 0, "raman_active": true, "kinetic_energy": "Fe 67%, O 23%"}, {"frequency_cm-1": 127, "symmetry": "A2", "relative_intensity": null, "raman_active": true, "kinetic_energy": "Fe 50%, O 30%, Al 20%"}, {"frequency_cm-1": 144, "symmetry": "B2 (∥ b)", "relative_intensity": 1, "raman_active": true, "kinetic_energy": "Fe 72%, O 15%"}, {"frequency_cm-1": 146, "symmetry": "A1 (∥ c)", "relative_intensity": 2, "raman_active": true, "kinetic_energy": "Fe 50%, O 30%, Al 20%"}, {"frequency_cm-1": 146, "symmetry": "A2", "relative_intensity": null, "raman_active": true, "kinetic_energy": "Fe 62%, O 36%"}, {"frequency_cm-1": 156, "symmetry": "A2", "relative_intensity": null, "raman_active": true, "kinetic_energy": "Fe 67%, O 21%"}, {"frequency_cm-1": 160, "symmetry": "B1 (∥ a)", "relative_intensity": 8, "raman_active": true, "kinetic_energy": "Fe 64%, O 24%"}, {"frequency_cm-1": 166, "symmetry": "B1 (∥ a)", "relative_intensity": 8, "raman_active": true, "kinetic_energy": "O 38%, Fe 38%, Al 25%"}, {"frequency_cm-1": 176, "symmetry": "A1 (∥ c)", "relative_intensity": 6, "raman_active": true, "kinetic_energy": "Fe 64%, O 20%, Al 16%"}, {"frequency_cm-1": 179, "symmetry": "A2", "relative_intensity": null, "raman_active": true, "kinetic_energy": "Fe 76%, O 19%"}, {"frequency_cm-1": 179, "symmetry": "B2 (∥ b)", "relative_intensity": 2, "raman_active": true, "kinetic_energy": "Fe 72%, O 20%"}, {"frequency_cm-1": 192, "symmetry": "A1 (∥ c)", "relative_intensity": 6, "raman_active": true, "kinetic_energy": "O 37%, Al 32%, Fe 31%"}, {"frequency_cm-1": 193, "symmetry": "B1 (∥ a)", "relative_intensity": 2, "raman_active": true, "kinetic_energy": "Fe 75%, O 16%"}, {"frequency_cm-1": 195, "symmetry": "B2 (∥ b)", "relative_intensity": 1, "raman_active": true, "kinetic_energy": "Fe 88%"}, {"frequency_cm-1": 199, "symmetry": "A1 (∥ c)", "relative_intensity": 0, "raman_active": true, "kinetic_energy": "Fe 59%, Al 23%, O 18%"}, {"frequency_cm-1": 216, "symmetry": "A2", "relative_intensity": null, "raman_active": true, "kinetic_energy": "O 46%, Fe 44%"}, {"frequency_cm-1": 222, "symmetry": "B1 (∥ a)", "relative_intensity": 0, "raman_active": true, "kinetic_energy": "O 49%, Fe 44%"}, {"frequency_cm-1": 227, "symmetry": "B2 (∥ b)", "relative_intensity": 21, "raman_active": true, "kinetic_energy": "O 44%, Fe 36%, Al 19%"}, {"frequency_cm-1": 236, "symmetry": "A1 (∥ c)", "relative_intensity": 13, "raman_active": true, "kinetic_energy": "Fe 39%, Al 33%, O 28%"}, {"frequency_cm-1": 237, "symmetry": "B1 (∥ a)", "relative_intensity": 2, "raman_active": true, "kinetic_energy": "Al 44%, O 36%, Fe 21%"}, {"frequency_cm-1": 239, "symmetry": "B1 (∥ a)", "relative_intensity": 6, "raman_active": true, "kinetic_energy": "Fe 72%, O 23%"}, {"frequency_cm-1": 243, "symmetry": "A2", "relative_intensity": null, "raman_active": true, "kinetic_energy": "Fe 55%, O 38%"}, {"frequency_cm-1": 247, "symmetry": "B2 (∥ b)", "relative_intensity": 19, "raman_active": true, "kinetic_energy": "O 54%, Fe 42%"}, {"frequency_cm-1": 249, "symmetry": "A1 (∥ c)", "relative_intensity": 10, "raman_active": true, "kinetic_energy": "O 86%"}, {"frequency_cm-1": 265, "symmetry": "A2", "relative_intensity": null, "raman_active": true, "kinetic_energy": "O 61%, Fe 20%, Al 19%"}, {"frequency_cm-1": 269, "symmetry": "B2 (∥ b)", "relative_intensity": 3, "raman_active": true, "kinetic_energy": "Al 43%, Fe 38%, O 19%"}, {"frequency_cm-1": 270, "symmetry": "B2 (∥ b)", "relative_intensity": 0, "raman_active": true, "kinetic_energy": "O 74%, Fe 19%"}, {"frequency_cm-1": 273, "symmetry": "A2", "relative_intensity": null, "raman_active": true, "kinetic_energy": "O 54%, Fe 28%, Al 18%"}, {"frequency_cm-1": 273, "symmetry": "B2 (∥ b)", "relative_intensity": 0, "raman_active": true, "kinetic_energy": "O 61%, Al 27%"}, {"frequency_cm-1": 277, "symmetry": "B1 (∥ a)", "relative_intensity": 10, "raman_active": true, "kinetic_energy": "O 52%, Fe 29%, Al 19%"}, {"frequency_cm-1": 278, "symmetry": "A1 (∥ c)", "relative_intensity": 4, "raman_active": true, "kinetic_energy": "O 52%, Fe 31%, Al 17%"}, {"frequency_cm-1": 281, "symmetry": "B1 (∥ a)", "relative_intensity": 0, "raman_active": true, "kinetic_energy": "O 54%, Al 25%, Fe 20%"}, {"frequency_cm-1": 291, "symmetry": "A2", "relative_intensity": null, "raman_active": true, "kinetic_energy": "Al 53%, O 31%, Fe 15%"}, {"frequency_cm-1": 293, "symmetry": "B1 (∥ a)", "relative_intensity": 12, "raman_active": true, "kinetic_energy": "Fe 49%, O 43%"}, {"frequency_cm-1": 295, "symmetry": "A1 (∥ c)", "relative_intensity": 12, "raman_active": true, "kinetic_energy": "O 71%, Fe 18%"}, {"frequency_cm-1": 304, "symmetry": "A2", "relative_intensity": null, "raman_active": true, "kinetic_energy": "O 40%, Fe 31%, Al 29%"}, {"frequency_cm-1": 314, "symmetry": "A1 (∥ c)", "relative_intensity": 4, "raman_active": true, "kinetic_energy": "O 52%, Fe 37%"}, {"frequency_cm-1": 325, "symmetry": "B2 (∥ b)", "relative_intensity": 3, "raman_active": true, "kinetic_energy": "O 58%, Al 30%"}, {"frequency_cm-1": 326, "symmetry": "A2", "relative_intensity": null, "raman_active": true, "kinetic_energy": "Fe 42%, O 31%, Al 27%"}, {"frequency_cm-1": 332, "symmetry": "A2", "relative_intensity": null, "raman_active": true, "kinetic_energy": "O 59%, Al 22%, Fe 19%"}, {"frequency_cm-1": 334, "symmetry": "B2 (∥ b)", "relative_intensity": 1, "raman_active": true, "kinetic_energy": "Fe 56%, O 33%"}, {"frequency_cm-1": 335, "symmetry": "B1 (∥ a)", "relative_intensity": 2, "raman_active": true, "kinetic_energy": "O 64%, Fe 20%, Al 16%"}, {"frequency_cm-1": 344, "symmetry": "B1 (∥ a)", "relative_intensity": 18, "raman_active": true, "kinetic_energy": "O 66%, Al 26%"}, {"frequency_cm-1": 351, "symmetry": "B1 (∥ a)", "relative_intensity": 13, "raman_active": true, "kinetic_energy": "O 48%, Fe 30%, Al 21%"}, {"frequency_cm-1": 356, "symmetry": "A1 (∥ c)", "relative_intensity": 3, "raman_active": true, "kinetic_energy": "Al 47%, O 44%"}, {"frequency_cm-1": 357, "symmetry": "B2 (∥ b)", "relative_intensity": 4, "raman_active": true, "kinetic_energy": "O 58%, Fe 23%, Al 19%"}, {"frequency_cm-1": 360, "symmetry": "B2 (∥ b)", "relative_intensity": 66, "raman_active": true, "kinetic_energy": "O 50%, Al 34%, Fe 16%"}, {"frequency_cm-1": 368, "symmetry": "A1 (∥ c)", "relative_intensity": 3, "raman_active": true, "kinetic_energy": "O 69%, Al 19%", "motion": "stretches Fe–O"}, {"frequency_cm-1": 369, "symmetry": "A2", "relative_intensity": null, "raman_active": true, "kinetic_energy": "O 67%, Al 23%"}, {"frequency_cm-1": 373, "symmetry": "B1 (∥ a)", "relative_intensity": 31, "raman_active": true, "kinetic_energy": "O 63%, Al 30%", "motion": "stretches Al–O"}, {"frequency_cm-1": 376, "symmetry": "A1 (∥ c)", "relative_intensity": 41, "raman_active": true, "kinetic_energy": "O 46%, Fe 43%"}, {"frequency_cm-1": 387, "symmetry": "B2 (∥ b)", "relative_intensity": 0, "raman_active": true, "kinetic_energy": "O 78%", "motion": "stretches Fe–O and Al–O"}, {"frequency_cm-1": 392, "symmetry": "B1 (∥ a)", "relative_intensity": 15, "raman_active": true, "kinetic_energy": "O 66%, Al 30%"}, {"frequency_cm-1": 397, "symmetry": "A2", "relative_intensity": null, "raman_active": true, "kinetic_energy": "O 42%, Al 40%, Fe 18%"}, {"frequency_cm-1": 397, "symmetry": "A1 (∥ c)", "relative_intensity": 2, "raman_active": true, "kinetic_energy": "O 65%, Fe 20%, Al 15%"}, {"frequency_cm-1": 405, "symmetry": "B2 (∥ b)", "relative_intensity": 9, "raman_active": true, "kinetic_energy": "O 59%, Al 33%"}, {"frequency_cm-1": 408, "symmetry": "B1 (∥ a)", "relative_intensity": 2, "raman_active": true, "kinetic_energy": "O 58%, Al 36%"}, {"frequency_cm-1": 411, "symmetry": "A2", "relative_intensity": null, "raman_active": true, "kinetic_energy": "O 80%"}, {"frequency_cm-1": 423, "symmetry": "A1 (∥ c)", "relative_intensity": 0, "raman_active": true, "kinetic_energy": "O 76%, Al 16%"}, {"frequency_cm-1": 425, "symmetry": "A2", "relative_intensity": null, "raman_active": true, "kinetic_energy": "O 81%"}, {"frequency_cm-1": 428, "symmetry": "B1 (∥ a)", "relative_intensity": 1, "raman_active": true, "kinetic_energy": "O 75%, Al 16%"}, {"frequency_cm-1": 430, "symmetry": "A1 (∥ c)", "relative_intensity": 6, "raman_active": true, "kinetic_energy": "O 62%, Al 36%", "motion": "stretches Al–O"}, {"frequency_cm-1": 433, "symmetry": "B1 (∥ a)", "relative_intensity": 8, "raman_active": true, "kinetic_energy": "O 58%, Al 35%"}, {"frequency_cm-1": 435, "symmetry": "B2 (∥ b)", "relative_intensity": 0, "raman_active": true, "kinetic_energy": "O 76%, Al 17%"}, {"frequency_cm-1": 446, "symmetry": "A1 (∥ c)", "relative_intensity": 37, "raman_active": true, "kinetic_energy": "O 73%, Al 21%", "motion": "stretches Al–O and Fe–O"}, {"frequency_cm-1": 452, "symmetry": "A1 (∥ c)", "relative_intensity": 2, "raman_active": true, "kinetic_energy": "O 75%, Al 17%", "motion": "stretches Fe–O"}, {"frequency_cm-1": 461, "symmetry": "B1 (∥ a)", "relative_intensity": 77, "raman_active": true, "kinetic_energy": "O 75%", "motion": "stretches Fe–O"}, {"frequency_cm-1": 464, "symmetry": "B2 (∥ b)", "relative_intensity": 3, "raman_active": true, "kinetic_energy": "O 81%, Al 16%"}, {"frequency_cm-1": 468, "symmetry": "A2", "relative_intensity": null, "raman_active": true, "kinetic_energy": "O 72%, Al 26%", "motion": "stretches Fe–O"}, {"frequency_cm-1": 473, "symmetry": "B2 (∥ b)", "relative_intensity": 35, "raman_active": true, "kinetic_energy": "Al 50%, O 44%"}, {"frequency_cm-1": 478, "symmetry": "B1 (∥ a)", "relative_intensity": 0, "raman_active": true, "kinetic_energy": "O 77%, Al 20%"}, {"frequency_cm-1": 481, "symmetry": "B1 (∥ a)", "relative_intensity": 85, "raman_active": true, "kinetic_energy": "O 64%, Al 33%", "motion": "stretches Al–O"}, {"frequency_cm-1": 488, "symmetry": "A2", "relative_intensity": null, "raman_active": true, "kinetic_energy": "O 90%", "motion": "stretches Fe–O"}, {"frequency_cm-1": 489, "symmetry": "A1 (∥ c)", "relative_intensity": 6, "raman_active": true, "kinetic_energy": "O 58%, Al 27%"}, {"frequency_cm-1": 492, "symmetry": "A1 (∥ c)", "relative_intensity": 3, "raman_active": true, "kinetic_energy": "O 85%", "motion": "stretches Fe–O"}, {"frequency_cm-1": 495, "symmetry": "A2", "relative_intensity": null, "raman_active": true, "kinetic_energy": "Al 48%, O 44%", "motion": "stretches Al–O"}, {"frequency_cm-1": 497, "symmetry": "B2 (∥ b)", "relative_intensity": 40, "raman_active": true, "kinetic_energy": "O 56%, Al 37%", "motion": "stretches Fe–O"}, {"frequency_cm-1": 499, "symmetry": "A2", "relative_intensity": null, "raman_active": true, "kinetic_energy": "O 83%", "motion": "stretches Fe–O"}, {"frequency_cm-1": 504, "symmetry": "B2 (∥ b)", "relative_intensity": 3, "raman_active": true, "kinetic_energy": "O 81%", "motion": "stretches Fe–O"}, {"frequency_cm-1": 512, "symmetry": "A1 (∥ c)", "relative_intensity": 15, "raman_active": true, "kinetic_energy": "O 70%, Al 25%"}, {"frequency_cm-1": 513, "symmetry": "B2 (∥ b)", "relative_intensity": 17, "raman_active": true, "kinetic_energy": "O 68%, Al 28%"}, {"frequency_cm-1": 528, "symmetry": "A2", "relative_intensity": null, "raman_active": true, "kinetic_energy": "O 49%, Al 39%", "motion": "stretches Fe–O"}, {"frequency_cm-1": 550, "symmetry": "B1 (∥ a)", "relative_intensity": 1, "raman_active": true, "kinetic_energy": "O 89%", "motion": "stretches Fe–O"}, {"frequency_cm-1": 554, "symmetry": "A1 (∥ c)", "relative_intensity": 100, "raman_active": true, "kinetic_energy": "O 68%, Al 27%", "motion": "stretches Al–O and Fe–O"}, {"frequency_cm-1": 569, "symmetry": "A2", "relative_intensity": null, "raman_active": true, "kinetic_energy": "O 94%", "motion": "stretches Fe–O"}, {"frequency_cm-1": 569, "symmetry": "B1 (∥ a)", "relative_intensity": 2, "raman_active": true, "kinetic_energy": "O 76%, Al 20%", "motion": "stretches Fe–O and Al–O"}, {"frequency_cm-1": 575, "symmetry": "B2 (∥ b)", "relative_intensity": 19, "raman_active": true, "kinetic_energy": "O 78%, Al 18%", "motion": "stretches Fe–O"}, {"frequency_cm-1": 578, "symmetry": "A1 (∥ c)", "relative_intensity": 4, "raman_active": true, "kinetic_energy": "O 82%", "motion": "stretches Fe–O"}, {"frequency_cm-1": 583, "symmetry": "B2 (∥ b)", "relative_intensity": 39, "raman_active": true, "kinetic_energy": "O 72%, Al 26%", "motion": "stretches Al–O"}, {"frequency_cm-1": 591, "symmetry": "B1 (∥ a)", "relative_intensity": 14, "raman_active": true, "kinetic_energy": "O 91%", "motion": "stretches Fe–O"}, {"frequency_cm-1": 598, "symmetry": "A2", "relative_intensity": null, "raman_active": true, "kinetic_energy": "O 64%, Al 34%", "motion": "stretches Al–O"}, {"frequency_cm-1": 612, "symmetry": "A2", "relative_intensity": null, "raman_active": true, "kinetic_energy": "O 87%", "motion": "stretches Fe–O and Al–O"}, {"frequency_cm-1": 629, "symmetry": "B2 (∥ b)", "relative_intensity": 2, "raman_active": true, "kinetic_energy": "O 93%", "motion": "stretches Fe–O and Al–O"}, {"frequency_cm-1": 641, "symmetry": "B2 (∥ b)", "relative_intensity": 3, "raman_active": true, "kinetic_energy": "O 76%, Al 20%", "motion": "stretches Fe–O and Al–O"}, {"frequency_cm-1": 646, "symmetry": "A1 (∥ c)", "relative_intensity": 4, "raman_active": true, "kinetic_energy": "O 76%, Al 21%", "motion": "stretches Fe–O and Al–O"}, {"frequency_cm-1": 646, "symmetry": "A2", "relative_intensity": null, "raman_active": true, "kinetic_energy": "O 81%", "motion": "stretches Fe–O"}, {"frequency_cm-1": 662, "symmetry": "B1 (∥ a)", "relative_intensity": 6, "raman_active": true, "kinetic_energy": "O 87%", "motion": "stretches Fe–O"}, {"frequency_cm-1": 676, "symmetry": "A1 (∥ c)", "relative_intensity": 4, "raman_active": true, "kinetic_energy": "O 84%", "motion": "stretches Fe–O and Al–O"}, {"frequency_cm-1": 679, "symmetry": "B2 (∥ b)", "relative_intensity": 3, "raman_active": true, "kinetic_energy": "O 85%", "motion": "stretches Fe–O and Al–O"}, {"frequency_cm-1": 688, "symmetry": "B2 (∥ b)", "relative_intensity": 18, "raman_active": true, "kinetic_energy": "O 89%", "motion": "stretches Al–O"}, {"frequency_cm-1": 688, "symmetry": "A2", "relative_intensity": null, "raman_active": true, "kinetic_energy": "O 89%", "motion": "stretches Fe–O and Al–O"}, {"frequency_cm-1": 694, "symmetry": "A1 (∥ c)", "relative_intensity": 2, "raman_active": true, "kinetic_energy": "O 77%, Al 21%", "motion": "stretches Al–O and Fe–O"}, {"frequency_cm-1": 698, "symmetry": "A2", "relative_intensity": null, "raman_active": true, "kinetic_energy": "O 72%, Al 28%", "motion": "stretches Al–O"}, {"frequency_cm-1": 706, "symmetry": "B1 (∥ a)", "relative_intensity": 5, "raman_active": true, "kinetic_energy": "O 80%, Al 18%", "motion": "stretches Fe–O and Al–O"}, {"frequency_cm-1": 720, "symmetry": "B2 (∥ b)", "relative_intensity": 8, "raman_active": true, "kinetic_energy": "O 77%, Al 21%", "motion": "stretches Fe–O and Al–O"}, {"frequency_cm-1": 733, "symmetry": "A2", "relative_intensity": null, "raman_active": true, "kinetic_energy": "O 95%", "motion": "stretches Al–O"}, {"frequency_cm-1": 733, "symmetry": "B1 (∥ a)", "relative_intensity": 0, "raman_active": true, "kinetic_energy": "O 73%, Al 24%", "motion": "stretches Al–O"}, {"frequency_cm-1": 735, "symmetry": "A1 (∥ c)", "relative_intensity": 37, "raman_active": true, "kinetic_energy": "O 82%, Al 16%", "motion": "stretches Fe–O and Al–O"}, {"frequency_cm-1": 745, "symmetry": "A2", "relative_intensity": null, "raman_active": true, "kinetic_energy": "O 70%, Al 26%", "motion": "stretches Fe–O and Al–O"}, {"frequency_cm-1": 750, "symmetry": "B1 (∥ a)", "relative_intensity": 1, "raman_active": true, "kinetic_energy": "O 73%, Al 21%", "motion": "stretches Al–O and Fe–O"}, {"frequency_cm-1": 763, "symmetry": "A1 (∥ c)", "relative_intensity": 8, "raman_active": true, "kinetic_energy": "O 81%, Al 19%", "motion": "stretches Al–O"}, {"frequency_cm-1": 767, "symmetry": "B2 (∥ b)", "relative_intensity": 14, "raman_active": true, "kinetic_energy": "O 75%, Al 24%", "motion": "stretches Al–O"}, {"frequency_cm-1": 784, "symmetry": "B1 (∥ a)", "relative_intensity": 48, "raman_active": true, "kinetic_energy": "O 69%, Al 30%", "motion": "stretches Al–O"}, {"frequency_cm-1": 790, "symmetry": "A1 (∥ c)", "relative_intensity": 8, "raman_active": true, "kinetic_energy": "O 72%, Al 27%", "motion": "stretches Al–O"}, {"frequency_cm-1": 804, "symmetry": "B2 (∥ b)", "relative_intensity": 19, "raman_active": true, "kinetic_energy": "O 78%, Al 21%", "motion": "stretches Al–O"}, {"frequency_cm-1": 814, "symmetry": "A2", "relative_intensity": null, "raman_active": true, "kinetic_energy": "O 74%, Al 25%", "motion": "stretches Al–O"}, {"frequency_cm-1": 821, "symmetry": "B1 (∥ a)", "relative_intensity": 0, "raman_active": true, "kinetic_energy": "O 74%, Al 21%", "motion": "stretches Al–O"}]}, "structure": {"cell": {"a": 4.976, "b": 8.562, "c": 9.287}, "sites": [["Fe", "4a", 0.1662, 0.0317, 0], ["Fe", "4a", 0.1843, 0.3498, 0.2189], ["Al", "4a", 0.1674, 0.345, 0.7964], ["Al", "4a", 0.181, 0.663, 0.9941], ["O", "4a", -0.0007, 0.1751, 0.8555], ["O", "4a", 0.0008, 0.5103, 0.8701], ["O", "4a", 0.0134, 0.8208, 0.8823], ["O", "4a", 0.1466, 0.3334, 0.6041], ["O", "4a", 0.1639, 0.6687, 0.6272], ["O", "4a", 0.1648, 0.0062, 0.5995]], "relaxed_in": "r²SCAN+U (U = 2.5 eV on Fe)", "starting_structure": "a calculated one from the Materials Project"}, "ground_state": {"method": "r²SCAN+U", "program": "dft", "energy_above_hull_meV_per_atom": 21, "magnetic_order": "ferrimagnetic"}, "notes_on_the_results": {"notes": ["The second strongest line, at 481 cm⁻¹, is 85% as strong as the strongest, so a small error could make them change places.", "The Born charges, as means over directions and each element's atoms, are 3.57 for Fe, 3.03 for Al and −2.20 for O. A line's dipole needn't follow from the mean Born charges, since their principal values run from −3.15 to −1.08 for O.", "The remaining notes are on the crystal's structure and ground state.", "Its opposed Fe moments are equal, as in an antiferromagnet, and it counts as ferrimagnetic only because no symmetry relates their sites."]}, "run_times": {"this_property": ["r²SCAN+U finite-difference Γ-point phonons with their ground state (40 atoms, 54 k-points, spin-polarised): 47 min on 16 vCPUs (AMD EPYC).", "r²SCAN+U single point with Berry-phase polarisation, 61 runs (40 atoms, 96 k-points, spin-polarised): 4.1 to 8.1 min each on 16 vCPUs (AMD EPYC), summing to 6.0 h.", "HSE06 single point (40 atoms, 12 k-points, spin-polarised): 79 s on 16 vCPUs (AMD EPYC).", "HSE06 DFPT permittivity and Born charges with their ground state (40 atoms, 12 k-points, spin-polarised): 23 min on 32 vCPUs (AMD EPYC).", "Together these used 121 vCPU-hours."]}}